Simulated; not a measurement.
{"formula": "Rb3Sr2NpS6", "space_group": "C2/m", "property": "orbital make-up of the electronic states", "method": {"name": "r²SCAN+rVV10, with Löwdin's projections of the states", "program": "our DFT code", "known_error": "In our tests on 61 crystals, our DFT code and VASP agreed within 0.05 eV on a centre and 1 point on a share nine times in ten, but another choice of orbitals often changes a share by 10 to 60% of itself, and typically moves a centre by 0.1 eV, or by 0.3 for an early metal's d and 0.7 for a metal's p."}, "notes": ["Our DFT code projects the states on free atoms' orbitals, made orthogonal by Löwdin's method, and our own script averages over energy, so counts and shares are approximate.", "A shell's centre is the mean energy of the middle 80% of its filled states, over all its element's atoms, and its marks are the means around their 10% and 90% points. Its count includes its share of the bonds, so a formally empty shell has one too.", "Energies are from the valence-band top, and states are counted down to −12 eV, or −17 for Rb 4p, Np 6d and S 3p. A shell may have gaps between its marks, so its centre is a mean and needn't be a level. Weight in a distant band can pull a mark far out, and the centre too.", "In reality the 5f states of Np are much changed by spin–orbit coupling and by correlation, which are left out, so their figures are only a rough guide.", "The shares of the highest filled and the lowest empty state are means over any states that are degenerate with them. Those within 0.3 eV can differ, since a flatter band nearby can outweigh that state.", "The rest of the states lies in shells that aren't named, such as most elements' outer s, or in no orbital, as between the atoms. Most metals' empty p shells aren't projected on, so their neighbours' counts and shares take in part of that weight.", "The empty d shell of Sr is projected on for the shares, and not for the counts.", "The d shells of Sr and Np are wide enough to take in part of the neighbours' states, so their weight in the filled states can be too high.", "These states are calculated without spin–orbit coupling, which would split Rb 4p.", "The remaining notes are on the crystal's structure and ground state.", "A partly filled 5f shell has several states in r²SCAN, and a calculation can end in one that is up to 0.1 eV per atom above the lowest, with another gap and another ranking of the magnetic orders.", "The ground state's moments on neptunium are the spins alone, without the orbital moments that spin–orbit coupling brings. The real moments on neptunium, and their order, may be quite different, or they may vanish.", "r²SCAN puts the filled 5f levels of neptunium too high and the empty ones too low, so the real gap may be much wider than r²SCAN's.", "r²SCAN+rVV10 can choose the wrong magnetic order, or give one to a crystal that really has none."], "structure": {"cell": {"a": 7.321, "b": 12.663, "c": 7.97, "beta": 107.83}, "sites": [["Rb", "2a", 0, 0, 0], ["Rb", "4g", 0, 0.3262, 0], ["Sr", "4h", 0, 0.1662, 0.5], ["Np", "2d", 0, 0.5, 0.5], ["S", "4i", 0.2704, 0, 0.7005], ["S", "8j", 0.2157, 0.3506, 0.6985]], "relaxed_in": "r²SCAN+rVV10", "starting_structure": "a calculated one from the Alexandria database"}, "values": {"filled_shells": {"Rb 4p": {"electrons_per_atom": 6.0, "centre_eV": -10.42, "lower_mark_eV": -11.1, "upper_mark_eV": -10.1}, "Np 6d": {"electrons_per_atom": 2.6, "centre_eV": null, "lower_mark_eV": null, "upper_mark_eV": -1.9}, "Np 5f": {"electrons_per_atom": 3.9, "centre_eV": -0.99, "lower_mark_eV": -1.6, "upper_mark_eV": -0.1}, "S 3p": {"electrons_per_atom": 5.0, "centre_eV": -1.56, "lower_mark_eV": -2.5, "upper_mark_eV": -0.8}}, "shares_within_0.3_eV_of_the_valence_band_top_percent": {"Np 5f": 64, "S 3p": 32, "Sr 4d": 2, "the rest": 2}, "shares_within_0.3_eV_of_the_conduction_band_bottom_percent": {"Np 5f": 57, "S 3p": 34, "Sr 4d": 4, "the rest": 5}, "shares_of_the_highest_filled_state_percent": {"Np 5f": 60, "S 3p": 37, "Sr 4d": 2, "the rest": 2}, "shares_of_the_lowest_empty_state_percent": {"Np 5f": 63, "S 3p": 25, "Sr 4d": 5, "the rest": 7}}, "ground_state": {"method": "r²SCAN+rVV10", "program": "our DFT code", "energy_above_hull_meV_per_atom": 12, "magnetic_order": "antiferromagnetic"}, "notes_on_the_results": {"notes": ["Part of Np 6d lies far down, among the s bands, which pull its lower mark down to −11.6 eV, and can pull its centre too, which comes out at −3.97 eV, so neither is given as a value.", "The highest energy at which Rb 4p holds most of the states is −9.87 eV, and the next band begins 6.90 eV above that."]}, "run_times": {"this_property": ["Our DFT code, r²SCAN+rVV10 single point with density of states, 2 runs (24 atoms, 48 k-points, 320-point k-mesh for the density of states, spin-polarised): 6.3 to 7.0 min each on 16 vCPUs (AMD EPYC).", "Of these, the runs added for the analysis of the shells (methods run: r²SCAN+rVV10) used 1.9 vCPU-hours.", "Of these, the runs added for the analysis of the band edges (methods run: r²SCAN+rVV10) used 1.7 vCPU-hours.", "A calculation may also rest on runs that weren't added for it."]}}